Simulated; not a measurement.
{"formula": "K2MoI4Cl2", "space_group": "C2/m", "property": "band gap", "method": {"name": "HSE06, without phonons or spin–orbit coupling", "program": "dft", "known_error": "In our one test on a magnet of a 4d or 5d metal HSE06's gap was about 2 eV wider than the measured one, and in 44 magnetic insulators of 3d metals it missed by 0.7 eV on average."}, "notes": ["The least direct gap is taken within one spin.", "Spin–orbit coupling, which is left out, may narrow this gap.", "In our tests on 207 iodides, it took 0.2 eV off the gap in the median, and up to 0.5.", "HSE06 with spin–orbit coupling isn't set up here for magnets.", "An atomic sphere holds only a third to three quarters of a 4d or 5d ion's spin.", "The remaining notes are on the crystal's structure and ground state.", "The ground state's two gaps alone don't show whether spin–orbit coupling has inverted the bands.", "r²SCAN+U+rVV10 can choose the wrong magnetic order, or give one to a crystal that really has none."], "caution": "The crystal's structure or ground state is in some doubt; see the notes after the results.", "structure": {"cell": {"a": 12.546, "b": 8.041, "c": 7.996, "beta": 129.86}, "sites": [["K", "4i", 0.2508, 0, 0.7956], ["Mo", "2a", 0, 0, 0], ["I", "8j", 0.0333, 0.2452, 0.278], ["Cl", "4i", 0.2428, 0, 0.1937]], "relaxed_in": "r²SCAN+U+rVV10 (U = 2.7 eV on Mo)", "starting_structure": "a calculated one from the Alexandria database"}, "values": {"band_gap_eV": 0.86, "gap_type": "between opposite spins", "valence_top_at": "Γ", "conduction_bottom_at": "Γ", "least_direct_gap_eV": 0.94, "least_direct_gap_at": "Γ", "band_gap_with_spin_orbit_eV": null, "sizes_of_the_largest_moments_within_atomic_spheres_μB": {"Mo": 1.41}}, "ground_state": {"method": "r²SCAN+U+rVV10", "program": "dft", "energy_above_hull_meV_per_atom": 96, "band_gap_eV": 0.24, "band_gap_with_spin_orbit_eV": 0.15, "magnetic_order": "ferromagnetic", "kind_of_order_is_decided_in_this_method": false}, "notes_on_the_results": {"notes": ["The valence top is in the minority spin, and the conduction bottom in the other.", "The remaining notes are on the crystal's structure and ground state.", "The magnetic order is undecided, since the lowest states are too close to rank with confidence.", "The gap depends on the order: in r²SCAN+U+rVV10 and on the same k-points, another state, with opposed spins and no net moment, has a gap that is 0.18 eV wider.", "The gap in r²SCAN+U+rVV10 may be too narrow, but a U on Mo or W can also open a gap in a crystal that is really a metal."]}, "run_times": {"this_property": ["HSE06 single point with band energies, 2 runs (9 atoms, 3×3×3 k-mesh, spin-polarised): 26 s (bands at 6 k-points) and 80 s (bands at 5 k-points) on 16 vCPUs (Intel Xeon).", "PBEsol+U single point, 6 runs (9 atoms, 2×2×2 k-mesh, spin-polarised): 9 to 10 s each on 4 vCPUs (Intel Xeon), summing to 56 s.", "PBEsol+U search for the lowest filling of the orbitals (9 atoms, 2×2×2 k-mesh, spin-polarised, light settings): 32 s on 4 vCPUs (Intel Xeon).", "HSE06 single point (9 atoms, 3×3×3 k-mesh, spin-polarised): 24 s on 16 vCPUs (Intel Xeon).", "Together these used 41 vCPU-minutes."]}}